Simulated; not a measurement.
{"formula": "Sr3As2F", "space_group": "C2/c", "property": "relaxed structure and formation energy", "method": {"name": "r²SCAN+rVV10", "program": "dft"}, "notes": ["A learned potential took the relaxation's first steps, and DFT finished it. No distortion of lower symmetry was looked for, except any that an order of spins or orbitals brings, so the crystal may be unstable against one.", "The hull is built from a list of measured and predicted phases of these elements, in the same method. Most of those were relaxed by a learned potential and then loosely by DFT, which in a few left the potential's cell as it was.", "A label such as Sr1 counts that element's sites, in the structure's order.", "The formation energy is relative to fcc Sr (ferromagnetic in r²SCAN+rVV10, unlike the real metal; the moments lower that metal by about 8 meV per Sr atom), grey As and F₂ molecules.", "Our list of phases has no other structure of this formula, so none was compared.", "The gap in r²SCAN+rVV10 is typically 20 to 30% too narrow, by our tests."], "values": {"formation_energy_eV_per_atom": -2.01, "energy_above_hull_meV_per_atom": 82, "cohesive_energy_eV_per_atom": 4.15, "band_gap_eV": 1.14, "gap_is_direct": false, "least_direct_gap_eV": 1.25, "density_g_per_cm3": 4.32, "volume_Å3_per_atom": 27.68, "magnetic_order": "none", "dimensions_of_bonding": 3, "is_polar": false, "nearest_neighbours_Å": {"Sr–F": 2.4, "As–As": 2.58, "Sr–As": 3.07}, "neighbours": {"Sr1": "2 F at 2.42 Å (176° apart) and 4 As (2 at 3.12 and 2 at 3.15 Å)", "Sr2": "2 F at 2.40 Å (92° apart) and 4 As (2 at 3.07 and 2 at 3.29 Å)", "Sr3": "1 F at 2.65 Å and 5 As at 3.12 to 3.32 Å", "Sr4": "1 F at 2.48 Å and 4 As at 3.10 to 3.31 Å [1 more As at 3.90 Å]", "As1": "1 As at 2.58 Å and 6 Sr at 3.07 to 3.32 Å", "As2": "7 Sr at 3.10 to 3.31 Å", "F": "4 Sr at 2.40 to 2.65 Å"}, "shortest_distances_of_other_pairs_Å": {"Sr–Sr": 3.55}, "lowest_mixture_of_other_formulas": [{"formula": "Sr5As4", "space_group": "Cmce", "share_of_atoms": 0.75, "formation_energy_eV_per_atom": -1.361, "structure_is_by_analogy": true}, {"formula": "SrF2", "space_group": "Fm-3m", "share_of_atoms": 0.25, "formation_energy_eV_per_atom": -4.284, "structure_is_from": "the Materials Project"}], "energy_above_that_mixture_meV_per_atom": 82}, "structure": {"cell": {"a": 6.372, "b": 14.42, "c": 14.67, "beta": 99.73}, "sites": [["Sr", "4e", 0, -0.0004, 0.25], ["Sr", "4e", 0, 0.6099, 0.25], ["Sr", "8f", 0.181, 0.3146, 0.3735], ["Sr", "8f", 0.2404, 0.0882, 0.0174], ["As", "8f", 0.1535, 0.1972, 0.8199], ["As", "8f", 0.2391, 0.105, 0.425], ["F", "8f", 0.2139, 0.4942, 0.3393]], "relaxed_in": "r²SCAN+rVV10", "before_relaxation": {"source": "a calculated one from the Alexandria database", "space_group": "C2/c", "cell": {"a": 6.462, "b": 14.631, "c": 14.835, "beta": 99.56}, "sites": [["Sr", "4e", 0, 0.0004, 0.25], ["Sr", "4e", 0, 0.6129, 0.25], ["Sr", "8f", 0.1845, 0.3137, 0.3739], ["Sr", "8f", 0.2406, 0.0866, 0.0161], ["As", "8f", 0.1528, 0.1956, 0.8199], ["As", "8f", 0.24, 0.1057, 0.4255], ["F", "8f", 0.2145, 0.4979, 0.3389]]}}, "notes_on_the_results": {"notes": ["Through its 4 to 5 As and 1 to 2 F, each Sr shares faces with 0 to 2 Sr, edges with 5 to 8 Sr, and corners with 8 to 12 Sr (Sr–As/F–Sr 93 to 165°).", "No moments survive from a start with parallel spins.", "The band gap is indirect, from Γ to a point near k = (0.47, 0, −0.47). The least direct gap lies at a point near k = (0.21, 0, −0.32). Here k is in the reciprocal axes of the conventional cell."], "on_the_method": {"known_error": "On compounds with a large volume per atom in our tests, it missed measured formation enthalpies by 0.06 eV per atom and volumes by 1.7% on average. Its competing phases and elements may have used any of our builds. Put on one zero, their energies agreed within 0.13 meV per atom in nine of ten, but about one magnetic run in fifty ended in another state."}}, "run_times": {"relaxation_and_ground_state": ["The learned potential PET-MAD, first guess at the structure, which DFT may not use (24 atoms): 12 s on 4 vCPUs (AMD EPYC).", "r²SCAN+rVV10 single point, 2 runs (24 atoms): 24 s (16 k-points, spin-polarised) and 26 s (75 k-points) on 16 vCPUs (Intel Xeon).", "r²SCAN+rVV10 relaxation (24 atoms, 16 k-points, 7 steps): 44 s on 16 vCPUs (Intel Xeon).", "r²SCAN+rVV10 single point with band energies, 3 runs (24 atoms, 16 k-points): from 26 s (bands at 15 k-points) to 40 s (bands at 33 k-points) on 16 vCPUs (Intel Xeon), summing to 96 s.", "Together these used 51 vCPU-minutes."]}}